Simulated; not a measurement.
{"formula": "Rh2ZnGa", "space_group": "Pmma", "property": "Bader charges", "method": {"name": "r²SCAN, with Bader's analysis of the density", "program": "our DFT code", "known_error": "In our tests on over 100 crystals, our DFT code's and VASP's mean charges of an element differed by 0.01 e in the median, and by about 0.3 e at most, in perchlorates, where our DFT code's match a calculation with all the electrons."}, "notes": ["A Bader charge is not an oxidation state: in a salt it's usually smaller, and in an alloy it also counts how the atoms share the space.", "Our own script averages the atoms' charges, and gives any maximum of the density on a bond between two like atoms of a non-metal or metalloid to those atoms.", "Electrons between the atoms, as in an electride, count as an atom's unless the density has a maximum there."], "structure": {"cell": {"a": 4.235, "b": 2.99, "c": 8.449}, "sites": [["Rh", "2e", 0.25, 0, 0.1197], ["Rh", "2e", 0.25, 0, 0.6302], ["Zn", "2f", 0.25, 0.5, 0.3792], ["Ga", "2f", 0.25, 0.5, 0.8705]], "relaxed_in": "r²SCAN", "starting_structure": "a calculated one from the Alexandria database"}, "values": {"mean_charges_e": {"Rh": -0.58, "Zn": 0.48, "Ga": 0.68}, "mean_basin_volumes_Å3": {"Rh": 16.2, "Zn": 10.5, "Ga": 10.6}}, "ground_state": {"method": "r²SCAN", "program": "our DFT code", "energy_above_hull_meV_per_atom": 16, "magnetic_order": "none"}, "notes_on_the_results": {"notes": ["The remaining notes are on the crystal's structure and ground state.", "The crystal lies 16 meV per atom above another structure of this formula, one from the Materials Project in space group Fm-3m."]}, "run_times": {"this_property": ["Our DFT code, r²SCAN single point with Bader charges (8 atoms, 840 k-points): 50 s on 4 vCPUs (Intel Xeon)."]}}